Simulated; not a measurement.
{"formula": "VCrAs4", "space_group": "Cm", "property": "plasma frequency and Fermi velocity", "method": {"name": "r²SCAN", "program": "The DFT code and BoltzTraP2 26.3.1", "known_error": "In our tests on 28 metals, its plasma frequencies missed the measured ones by 13% in the median and were mostly too high, most of all in the magnets Fe and FeSn, at 1.7 and 2.6 times the measured."}, "notes": ["BoltzTraP2 interpolated the bands from 834 irreducible k-points. The sums over the Fermi surface are at 300 K, without spin–orbit coupling, averaged over magnetic domains. The plasma frequency is Drude's, unscreened. All electrons are taken to have one mean free path λ, which isn't calculated. Correlations that make electrons heavier are left out.", "These are the figures of the magnetic order that is given, and can change much with that order.", "The remaining notes are on the crystal's structure and ground state.", "r²SCAN puts the magnetic metals Cr, Fe and Co too low in energy beside many of their compounds, so one that has been made can seem unstable, most of all where that element is among its competing phases.", "A non-collinear magnetic order, of which none was calculated, may be lower.", "r²SCAN can give a metal moments that are too large, or that the real one lacks, and can choose the wrong order."], "caution": "Some of these results are doubtful; see the notes after them.", "values": {"plasma_frequency_eV": 1.29, "rms_fermi_velocity_1e5_m_per_s": 2.09, "resistivity_times_mean_free_path_1e-16_ohm_m2": 70.0, "lowest_plasma_frequency_eV": 0.98, "highest_plasma_frequency_eV": 1.67, "resistivity_times_mean_free_path_along_best_axis_1e-16_ohm_m2": 49.9, "resistivity_times_mean_free_path_along_worst_axis_1e-16_ohm_m2": 98.7}, "structure": {"cell": {"a": 8.997, "b": 3.337, "c": 7.46, "beta": 120.05}, "sites": [["V", "2a", 0, 0, 0], ["Cr", "2a", 0.3138, 0, 0.3974], ["As", "2a", 0.0054, 0, 0.6597], ["As", "2a", 0.3017, 0, 0.7314], ["As", "2a", 0.5574, 0, 0.2928], ["As", "2a", 0.7484, 0, 0.0895]], "relaxed_in": "r²SCAN", "starting_structure": "a calculated one from the Open Quantum Materials Database"}, "ground_state": {"method": "r²SCAN", "program": "dft", "energy_above_hull_meV_per_atom": 105, "magnetic_order": "antiferromagnetic"}, "notes_on_the_results": {"notes": ["The plasma frequency is 1.67 eV at 6° from the normal to the ab plane, 1.09 along b and 0.98 at 6° from a, with a root mean square of 1.29. On their own k-mesh, these sums have 0.23 states per eV and atom at the Fermi level.", "The resistivity times λ is 49.9 × 10⁻¹⁶ Ω m² at 6° from the normal to the ab plane, 78.8 along b and 98.7 at 6° from a, with a harmonic mean of 70.0.", "In this method it has few carriers, whose number rests on a slight overlap of the bands, so these figures are only rough.", "The remaining notes are on the crystal's structure and ground state.", "In its magnetic order, a distortion shifts atoms by up to 0.08 Å, which is averaged out in the structure that is given."]}, "run_times": {"this_property": ["r²SCAN single point with band energies, 6 runs (24 atoms, 288 k-points, spin-polarised): from 3.3 min (bands at 114 k-points) to 7.4 min (bands at 417 k-points) on 16 vCPUs (AMD EPYC), summing to 35 min.", "BoltzTraP2, band interpolation and Boltzmann transport, 3 runs (24 atoms, 12 bands): from 4 s (298 irreducible k-points) to 5 s (834 irreducible k-points) on 4 vCPUs (Intel Xeon), summing to 14 s.", "Together these used 9.4 vCPU-hours."]}}